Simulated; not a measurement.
{"fragment": "CpH", "formula": "C5H6", "abbreviations": {"CpH": "cyclopentadiene, C5H6"}, "face": "Cu(111)", "about": "Part of a network of reactions for the thermal atomic layer deposition of Cu on itself. The slab was cut from the crystal at rev-vdW-DF2's lattice (a = 3.608 Å), and is 6.2 Å thick, with its lowest 50% of atoms held. In rev-vdW-DF2's tests of this slab with Cl, CO and an adatom, a finer k-mesh than the energies' moved an energy of adsorption by up to 0.02 eV (1.4%), a wider cell (where the site was the same) by 0.03 eV (2.2%), and more held layers by 0.04 eV (3.0%), where the percentages are of those energies' mean size.", "method": "Plane-wave PAW DFT. rev-vdW-DF2 made the structures and vibrations, from starts that learned potentials proposed, and r²SCAN+rVV10, optB88-vdW and RPBE are single points on those structures. optB88-vdW is close kin to rev-vdW-DF2, so their agreement shows little, and RPBE has no dispersion, so it binds large fragments too weakly. A star marks what is adsorbed. Each fragment is alone in its cell on a clean face, where a film that grows is crowded and rough. Energies are electronic, with no zero-point energy unless they say so. The slab is Cu64, with its lowest 32 atoms held, in a cell of 0.90 nm² by 22.5 Å, with a dipole correction. Its k-mesh is 2×2 shifted for structures and 4×4 shifted for energies, which are extrapolated from a Gaussian smearing of 0.2 eV. Each energy had a search for lower electronic states. rev-vdW-DF2's also tested for a magnet, and the other methods have spin only where it found one. Free molecules and solids were relaxed in rev-vdW-DF2 too, in cells and meshes of their own, and each method has one cutoff for them and the slab. Atoms count as bonded within 1.22 times the sum of their covalent radii plus 0.1 Å, and hollows of different stacking aren't told apart. Wavenumbers are with the slab held still, so by the reduced mass the stretch of a bond to one of its atoms is too low, by up to about half where that atom is much the lighter.", "search": "The learned potential PET-MAD relaxed 112 starts, which were made by docking it at random sites. It then tried 96 changes to the lowest. Another learned potential relaxed 144 more starts. DFT relaxed 3 of the proposed structures.", "known_errors": ["Against 9 binding energies of H, O and small molecules on Ru, Rh and Ir, derived from measurements, the mean absolute error was 0.33 eV (29% of the mean size) in rev-vdW-DF2, 0.49 (43%) in r²SCAN+rVV10, 0.33 (29%) in optB88-vdW and 0.29 (25%) in RPBE. In rev-vdW-DF2, all of them were too strong. RPBE's error is mostly that of NH₃ and two alkanes, which it binds too weakly or not at all. In rev-vdW-DF2, 7 differences between them of over 0.2 eV (0.61 on average) were 25% off, and 100% had the right sign. So rev-vdW-DF2 missed our pass mark (0.2 eV and 25%, with differences under 50% off and 85% right in sign). Trends between faces are barely tested. No measured case had a halogen, a precursor or a large ligand, or was on Mo or a compound.", "A random 75 early fragments were searched again, about three times as hard and from another seed. In rev-vdW-DF2 that found a state over 0.1 eV lower (3% of a mean formation energy) in 6 of them, by at most 0.8 eV. The larger ones among them had had about 50 to 65 starts on PET-MAD, where later ones have 112."], "first_starts_that_became_something_else_on_PET-MAD": {"[CH]1[CH2][CH]2[CH][CH]12*": 2}, "adsorption_energy_eV": {"reaction": "CpH(g) → CpH*", "rev-vdW-DF2": -0.61, "r²SCAN+rVV10": -0.98, "optB88-vdW": -0.6, "RPBE": 0.63, "range": "1.61 eV, 228% of their mean size (0.38 eV without RPBE)", "signs": "differ, but only by RPBE's"}, "formation_energy_eV": {"reaction": "5 CH4(g) → CpH* + 7 H2(g)", "rev-vdW-DF2": 5.39, "r²SCAN+rVV10": 5.78, "optB88-vdW": 5.38, "RPBE": 7.13, "range": "1.75 eV, 30% of their mean size (0.40 eV without RPBE)", "signs": "agree"}, "desorption": {"about": "Whole, by detailed balance with an ideal gas, assuming that every collision sticks with no barrier, on 15 sites a nm². It may react sooner. The adsorbate's atoms vibrate harmonically on a rigid slab, with imaginary modes and those under 50 cm⁻¹ raised to that, which understates the entropy of what is loosely bound.", "°C": [200, 300, 400], "rev-vdW-DF2_zero_point_change_on_adsorbing_eV": 0.01, "free_energy_of_adsorption_at_10_Pa_eV": {"rev-vdW-DF2": [0.63, 0.88, 1.13], "r²SCAN+rVV10": [0.26, 0.51, 0.76], "optB88-vdW": [0.64, 0.89, 1.14]}, "log10_rate_constant_per_s": {"rev-vdW-DF2": [10.7, 11.7, 12.4], "r²SCAN+rVV10": [6.8, 8.4, 9.6], "optB88-vdW": [10.9, 11.8, 12.5], "range": [4.1, 3.4, 2.9]}, "unbound_at_this_structure_or_too_weakly_bound_for_a_rate_in": ["RPBE"]}, "in_rev-vdW-DF2": {"bonded": "C to 1 Cu (×4)", "bonds_to_the_slab_Å": {"C1–Cu(s)": [2.36], "C3–Cu(s)": [2.33], "C5–Cu(s)": [2.3], "C10–Cu(s)": [2.29]}, "own_bonds_Å": {"C1–C3": 1.46, "C3–C5": 1.39, "C5–C7": 1.51, "C1–C10": 1.39, "C7–C10": 1.51}, "bader_charge_e": -0.08, "bader_charges_e": {"C1": -0.1, "C3": -0.1, "C5": -0.1, "C7": 0.02, "C10": -0.1}, "work_function_eV": {"clean": 5.02, "with_it": 3.93}, "d_band_centre_of_the_bonded_atoms_when_clean_eV": -2.44, "largest_move_of_a_slab_atom_Å": 0.17, "wavenumbers_cm-1": "61 65 80 115 188 203 369 528 706 719 755 782 832 860 875 922 940 995 1051 1062 1070 1224 1249 1330 1364 1395 1445 2838 2900 3091 3100 3120 3122", "structure_Å": "C1 0.00 0.00 2.29; H2 -1.09 -0.05 2.37; C3 0.77 1.24 2.29; H4 0.33 2.23 2.38; C5 2.12 0.94 2.39; H6 2.91 1.66 2.62; C7 2.25 -0.54 2.68; H8 2.42 -0.64 3.78; H9 3.10 -1.06 2.21; C10 0.87 -1.08 2.39; H11 0.58 -2.10 2.62; Cu(s) 0.38 -0.95 0.16; Cu(s) 1.70 1.33 0.16"}, "run_times": ["a search for a fragment's poses with the learned potential PET-MAD (75 atoms): 371 s on 16 vCPUs (AMD EPYC).", "relaxations with a learned potential, and not DFT (75 atoms): 17 s on one shared H100.", "rev-vdW-DF2 relaxation of a slab, 4 runs (64 to 75 atoms): 33 to 241 s each on 16 vCPUs (AMD EPYC, Intel Xeon).", "rev-vdW-DF2 single point on a slab, with a search for lower electronic states, 3 runs (64 to 75 atoms): 61 to 339 s each on 16 vCPUs (AMD EPYC, Intel Xeon).", "r²SCAN+rVV10 single point on a slab, with a search for lower electronic states, 2 runs (64 to 75 atoms): 156 to 267 s each on 16 vCPUs (AMD EPYC).", "optB88-vdW single point on a slab, with a search for lower electronic states, 2 runs (64 to 75 atoms): 51 to 112 s each on 16 vCPUs (AMD EPYC).", "RPBE single point on a slab, with a search for lower electronic states, 2 runs (64 to 75 atoms): 42 to 170 s each on 16 vCPUs (AMD EPYC, Intel Xeon).", "rev-vdW-DF2 force constants of an adsorbate by finite differences in the DFT code, 2 runs (75 atoms): 511 to 1,009 s each on 16 vCPUs (AMD EPYC, Intel Xeon)."]}